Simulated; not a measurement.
{"formula": "Cr4Al3", "space_group": "I4/mmm", "property": "relaxed structure and formation energy", "method": {"name": "r²SCAN", "program": "dft", "known_error": "On magnetic metals in our tests, it missed measured formation enthalpies by 0.08 eV per atom and volumes by 2% on average. Its competing phases and elements may have used one too. Put on one zero, their energies agreed within 0.13 meV per atom in nine of ten, but about one magnetic run in fifty ended in another state."}, "notes": ["A learned potential took the relaxation's first steps, and DFT finished it. No distortion of lower symmetry was looked for, except any that an order of spins or orbitals brings, so the crystal may be unstable against one.", "The hull is built from a list of measured and predicted phases of these elements, in the same method. Most of those were relaxed by a learned potential and then loosely by DFT, which in a few left the potential's cell as it was.", "In our tests the cohesive energies of 22 transition metals missed by 0.4 eV per atom on average, and a compound carries its elements' errors in proportion.", "The states at the Fermi level are averaged over about 0.1 eV.", "A label such as Cr1 counts that element's sites, in the structure's order.", "The formation energy is relative to antiferromagnetic bcc Cr and fcc Al.", "Our list of phases has no other structure of this formula, so none was compared.", "r²SCAN puts the magnetic metals Cr, Fe and Co too low in energy beside many of their compounds, so one that has been made can seem unstable, most of all where that element is among its competing phases. In our tests, the formation energies of CoSb, Co₂P, Zr₂Co, HfCo₂, FeGe, FeSi and Cr₃Si lay about 0.1 to 0.2 eV per atom above measured ones, but those of Pt's alloys with Cr or Fe (CrPt₃, FePt, FePt₃ and Fe₃Pt) lay about as far below.", "r²SCAN can give a metal moments that are too large, or that the real one lacks, and can choose the wrong order."], "values": {"formation_energy_eV_per_atom": -0.115, "energy_above_hull_meV_per_atom": 84, "cohesive_energy_eV_per_atom": 3.65, "band_gap_eV": 0.0, "states_at_fermi_level_per_eV_per_atom": 0.28, "unenhanced_sommerfeld_coefficient_mJ_per_K2_per_mol_of_atoms": 0.65, "density_g_per_cm3": 5.07, "volume_Å3_per_atom": 13.51, "magnetic_order": "antiferromagnetic", "kind_of_order_is_decided_in_this_method": true, "net_moment_μB_per_formula_unit": 0.0, "dimensions_of_bonding": 3, "is_polar": false, "nearest_neighbours_Å": {"Cr–Cr": 2.52, "Cr–Al": 2.6}, "neighbours": {"Cr1": "8 Cr (4 at 2.52 and 4 at 3.02 Å) and 5 Al (4 at 2.60 and 1 at 2.88 Å)", "Cr2": "9 Cr (4 at 2.52, 4 at 3.02 and 1 at 3.09 Å) and 5 Al (4 at 2.63 and 1 at 2.82 Å)", "Al1": "10 Cr (8 at 2.63 and 2 at 2.88 Å) and 4 Al at 3.02 Å", "Al2": "5 Cr (4 at 2.60 and 1 at 2.82 Å) and 8 Al (4 at 2.71 and 4 at 3.02 Å)"}, "lowest_mixture_of_other_formulas": [{"formula": "CrAl", "space_group": "Pm-3m", "share_of_atoms": 0.857, "formation_energy_eV_per_atom": -0.232, "structure_is_by_analogy": true}, {"formula": "Cr", "share_of_atoms": 0.143}], "energy_above_that_mixture_meV_per_atom": 84}, "structure": {"cell": {"a": 3.016, "c": 20.786}, "sites": [["Cr", "4e", 0, 0, 0.1386], ["Cr", "4e", 0, 0, 0.4257], ["Al", "2a", 0, 0, 0], ["Al", "4e", 0, 0, 0.2902]], "relaxed_in": "r²SCAN", "before_relaxation": {"source": "a calculated one from the Alexandria database", "space_group": "I4/mmm", "cell": {"a": 2.993, "c": 20.307}, "sites": [["Cr", "4e", 0, 0, 0.1351], ["Cr", "4e", 0, 0, 0.4247], ["Al", "2a", 0, 0, 0], ["Al", "4e", 0, 0, 0.2923]]}}, "notes_on_the_results": {"notes": ["The relaxed crystal is itself among the listed phases, one from Alexandria.", "Its electrons could fill whole bands, but these overlap the next by at least 0.95 eV."]}, "run_times": {"relaxation_and_ground_state": ["The learned potential PET-OMat, first guess at the structure, which DFT may not use (7 atoms): 6 s on 4 vCPUs (Intel Xeon).", "r²SCAN single point, 6 runs (spin-polarised): from 23 s (7 atoms, 128 k-points) to 4.1 min (7 atoms, 484 k-points, light settings) on 4 vCPUs (AMD EPYC), summing to 10 min.", "r²SCAN relaxation, 10 runs (spin-polarised): from 9 s (7 atoms, 400 k-points, 6 steps) to 30 s (14 atoms, 243 k-points, 9 steps) on 16 vCPUs (AMD EPYC), summing to 2.9 min.", "r²SCAN relaxation (7 atoms, 400 k-points, 6 steps): 14 s on 4 vCPUs (AMD EPYC).", "r²SCAN single point, 12 runs: from 6 s (7 atoms, 484 k-points, light settings) to 16 s (7 atoms, 1,152 k-points, spin-polarised) on 4 vCPUs (AMD EPYC), summing to 2.0 min.", "r²SCAN single point, 10 runs (14 atoms, spin-polarised): from 6 s (200 k-points, light settings) to 13 s (324 k-points, light settings) on 16 vCPUs (AMD EPYC), summing to 94 s.", "r²SCAN single point with band energies (14 atoms, 512 k-points, bands at 147 k-points, spin-polarised): 15 s on 16 vCPUs (AMD EPYC).", "Together these used 2.1 vCPU-hours."]}}